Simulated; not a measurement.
{"series": "Permittivity and gap: perovskite SrTiO₃ with 4 M for Sr in 8 formula units, with its cations in a quasi-random order, as a (001) film clamped to the lattice of LaNiO₃", "what_changes": "M", "about": "These values are gathered from the members' own records, and the series may have further members that aren't given here. A pair of members is compared in the methods that have both. The methods disagree on it if two put it in opposite orders, each by more than any stated margin, and it's otherwise too close to tell if one is within that margin. Signs are counted likewise. A percentage is null where the mean size is within the margin. Agreement between methods doesn't show that they're right.", "quantities": [{"quantity": "1000 over the static permittivity normal to the film", "methods_and_checks": ["DFT in VASP at 0 K, in small ordered cells, from structures that the learned potential PET-MAD proposed. Each functional has its own relaxations. A ferroelectric cell's permittivity is that of one frozen domain. So a dopant or strain that makes it more polar can lower it here, and yet raise it at room temperature, by bringing the Curie point nearer. No such permittivity has a check against measurements. Of the checks against measurements that bear on such cells, r²SCAN+rVV10 passed 2 and missed 4, as the members' records say. It missed the check of changes with doping and alloying. A doped cell is one arrangement in one shape of cell, either of which can decide the sign of a change. Undoped SrTiO₃ is slightly ferroelectric here in r²SCAN+rVV10 and PBEsol, but not in the LDA, so a change that undoes this can raise its permittivity. The real crystal isn't polar even when cold, because of its ions' quantum motion, which is left out here."], "members": [{"member": "Ba", "note": "As the cell repeats, its added Ba atoms form an endless network of sites under 4 Å apart. By formal charges, its ions' shifts give a polarisation in µC/cm² of 42.2 in r²SCAN+rVV10, 47.6 in PBEsol and 41.8 in the LDA. Its own record lists a doubt.", "r²SCAN+rVV10": 52.1, "PBEsol": 53.7, "LDA": 47.4}, {"member": "Ca", "note": "As the cell repeats, its added Ca atoms form an endless network of sites under 4 Å apart. Its own record lists a doubt."}]}, {"quantity": "1000 over the mean static permittivity", "methods_and_checks": ["DFT in VASP at 0 K, in small ordered cells, from structures that the learned potential PET-MAD proposed. Each functional has its own relaxations. A ferroelectric cell's permittivity is that of one frozen domain. So a dopant or strain that makes it more polar can lower it here, and yet raise it at room temperature, by bringing the Curie point nearer. No such permittivity has a check against measurements. Of the checks against measurements that bear on such cells, r²SCAN+rVV10 passed 2 and missed 4, as the members' records say. It missed the check of changes with doping and alloying. A doped cell is one arrangement in one shape of cell, either of which can decide the sign of a change. Undoped SrTiO₃ is slightly ferroelectric here in r²SCAN+rVV10 and PBEsol, but not in the LDA, so a change that undoes this can raise its permittivity. The real crystal isn't polar even when cold, because of its ions' quantum motion, which is left out here."], "members": [{"member": "Ba", "note": "As the cell repeats, its added Ba atoms form an endless network of sites under 4 Å apart. By formal charges, its ions' shifts give a polarisation in µC/cm² of 42.2 in r²SCAN+rVV10, 47.6 in PBEsol and 41.8 in the LDA. Its own record lists a doubt.", "r²SCAN+rVV10": 26.6, "PBEsol": 27.0, "LDA": 27.5}, {"member": "Ca", "note": "As the cell repeats, its added Ca atoms form an endless network of sites under 4 Å apart. Its own record lists a doubt."}]}, {"quantity": "the permittivity between fields of ±1 MV/cm normal to the film", "methods_and_checks": ["DFT in VASP at 0 K, in small ordered cells, from structures that the learned potential PET-MAD proposed. Each functional has its own relaxations. Of the checks against measurements that bear on such cells, r²SCAN+rVV10 passed none and missed 1, as the members' records say. A doped cell is one arrangement in one shape of cell, either of which can decide the sign of a change."], "members": [{"member": "Ba", "note": "As the cell repeats, its added Ba atoms form an endless network of sites under 4 Å apart. Its own record lists a doubt.", "r²SCAN+rVV10": 19.2, "PBEsol": 18.6, "LDA": 21.2}, {"member": "Ca", "note": "As the cell repeats, its added Ca atoms form an endless network of sites under 4 Å apart. Its own record lists a doubt."}]}, {"quantity": "the gap, in eV", "methods_and_checks": ["DFT in VASP at 0 K, in small ordered cells, from structures that the learned potential PET-MAD proposed. Each functional has its own relaxations, but for the hybrids and any G₀W₀, which are on the r²SCAN+rVV10 structures. Of the checks against measurements that bear on such cells, HSE06 passed 1 and missed none, as the members' records say. A doped cell is one arrangement in one shape of cell, either of which can decide the sign of a change."], "members": [{"member": "Ba", "note": "As the cell repeats, its added Ba atoms form an endless network of sites under 4 Å apart. Its own record lists a doubt.", "r²SCAN+rVV10": 2.37, "PBEsol": 1.97, "LDA": 1.94, "HSE06": 3.53, "dielectric-dependent hybrid": 3.59}, {"member": "Ca", "note": "As the cell repeats, its added Ca atoms form an endless network of sites under 4 Å apart. Its own record lists a doubt.", "r²SCAN+rVV10": 2.61, "PBEsol": 2.19, "LDA": 2.19, "HSE06": 3.75, "dielectric-dependent hybrid": 3.72}], "agreement": {"margin": 0.02, "all methods": {"on_each_member's_sign": {"agree": 2, "disagree": 0}, "on_each_pair's_order": {"agree": 1, "disagree": 0}}, "PBEsol against r²SCAN+rVV10": {"on_each_member's_sign": {"agree": 2, "disagree": 0}, "on_each_pair's_order": {"agree": 1, "disagree": 0}, "mean_difference": -0.41, "mean_absolute_difference_as_percent_of_the_mean_size": 16.5, "mean_absolute_difference_in_changes_between_members_as_percent_of_their_mean_size": 8.3}, "LDA against r²SCAN+rVV10": {"on_each_member's_sign": {"agree": 2, "disagree": 0}, "on_each_pair's_order": {"agree": 1, "disagree": 0}, "mean_difference": -0.425, "mean_absolute_difference_as_percent_of_the_mean_size": 17.1, "mean_absolute_difference_in_changes_between_members_as_percent_of_their_mean_size": 4.2}, "HSE06 against r²SCAN+rVV10": {"on_each_member's_sign": {"agree": 2, "disagree": 0}, "on_each_pair's_order": {"agree": 1, "disagree": 0}, "mean_difference": 1.15, "mean_absolute_difference_as_percent_of_the_mean_size": 46.2, "mean_absolute_difference_in_changes_between_members_as_percent_of_their_mean_size": 8.3}, "dielectric-dependent hybrid against r²SCAN+rVV10": {"on_each_member's_sign": {"agree": 2, "disagree": 0}, "on_each_pair's_order": {"agree": 1, "disagree": 0}, "mean_difference": 1.17, "mean_absolute_difference_as_percent_of_the_mean_size": 46.8, "mean_absolute_difference_in_changes_between_members_as_percent_of_their_mean_size": 45.8}}}]}